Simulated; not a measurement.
{"formula": "C18H18O4", "space_group": "P-1", "property": "orbital make-up of the electronic states", "method": {"name": "r²SCAN+rVV10, with Löwdin's projections of the states", "program": "our DFT code", "known_error": "In our tests on 61 crystals, our DFT code and VASP agreed within 0.05 eV on a centre and 1 point on a share nine times in ten, but another choice of orbitals often changes a share by 10 to 60% of itself, and typically moves a centre by 0.1 eV, or by 0.3 for an early metal's d and 0.7 for a metal's p."}, "notes": ["Our DFT code projects the states on free atoms' orbitals, made orthogonal by Löwdin's method, and our own script averages over energy, so counts and shares are approximate.", "A shell's centre is the mean energy of the middle 80% of its filled states, over all its element's atoms, and its marks are the means around their 10% and 90% points. Its count includes its share of the bonds, so a formally empty shell has one too.", "Energies are from the valence-band top, and states are counted down to −12 eV. A shell may have gaps between its marks, so its centre is a mean and needn't be a level. Weight in a distant band can pull a mark far out, and the centre too.", "The shares of the highest filled and the lowest empty state are means over any states that are degenerate with them. Those within 0.3 eV can differ, since a flatter band nearby can outweigh that state.", "The rest of the states lies in shells that aren't named, such as most elements' outer s, or in no orbital, as between the atoms.", "The remaining notes are on the crystal's structure and ground state.", "In a crystal of molecules, the gap in r²SCAN+rVV10 was typically 35 to 45% narrower than by G₀W₀ in our tests."], "caution": "Some of these results are doubtful; see the notes after them.", "structure": {"cell": {"a": 4.322, "b": 7.912, "c": 10.866, "alpha": 74.58, "beta": 86.18, "gamma": 81.06}, "sites": [["C", "2i", 0.054, 0.2783, 0.2021], ["C", "2i", 0.0496, 0.5707, 0.3006], ["C", "2i", 0.1017, 0.5706, 0.6336], ["C", "2i", 0.0986, 0.719, 0.6803], ["C", "2i", 0.2034, 0.4168, 0.135], ["C", "2i", 0.2052, 0.5634, 0.1846], ["C", "2i", 0.2486, 0.8687, 0.6075], ["C", "2i", 0.3953, 0.8391, 0.1616], ["C", "2i", 0.4171, 0.0413, 0.9369], ["H", "2i", 0.0518, 0.1646, 0.1648], ["H", "2i", 0.0415, 0.6855, 0.3378], ["H", "2i", 0.1626, 0.9065, 0.1795], ["H", "2i", 0.2249, 0.5659, 0.5439], ["H", "2i", 0.1923, 0.1181, 0.9541], ["H", "2i", 0.3219, 0.4146, 0.0444], ["H", "2i", 0.3738, 0.8522, 0.5181], ["H", "2i", 0.3666, 0.9377, 0.8949], ["H", "2i", 0.5157, 0.7914, 0.2523], ["O", "2i", 0.2409, 1.007, 0.6389], ["O", "2i", 0.3621, 0.6909, 0.1128]], "relaxed_in": "r²SCAN+rVV10", "starting_structure": "a measured one from the Crystallography Open Database"}, "values": {"filled_shells": {"C 2p": {"electrons_per_atom": 2.8, "centre_eV": -5.02, "lower_mark_eV": -9.6, "upper_mark_eV": -1.3}, "H 1s": {"electrons_per_atom": 0.7, "centre_eV": -5.64, "lower_mark_eV": -10.0, "upper_mark_eV": -2.3}, "O 2p": {"electrons_per_atom": 4.5, "centre_eV": -3.97, "lower_mark_eV": -8.2, "upper_mark_eV": -0.3}}, "shares_within_0.3_eV_of_the_valence_band_top_percent": {"O 2p": 53, "C 2p": 39, "H 1s": 6, "the rest": 3}, "shares_within_0.3_eV_of_the_conduction_band_bottom_percent": {"C 2p": 72, "O 2p": 24, "H 1s": 1, "the rest": 3}, "shares_of_the_highest_filled_state_percent": {"C 2p": 60, "O 2p": 36, "H 1s": 3, "the rest": 1}, "shares_of_the_lowest_empty_state_percent": {"C 2p": 72, "O 2p": 24, "H 1s": 1, "the rest": 3}}, "ground_state": {"method": "r²SCAN+rVV10", "program": "our DFT code", "energy_above_hull_meV_per_atom": 203, "magnetic_order": "none"}, "notes_on_the_results": {"notes": ["What a shell has below the lowest energy that is counted, as in the 2s bands of N, O and F, is left out, so its count can be short. That limit may run through a band here, so the marks and centres of H 1s may depend on it.", "The remaining notes are on the crystal's structure and ground state.", "Its volume ends 6% smaller than in the measured structure from which it began. The calculation leaves out thermal and zero-point expansion."]}, "run_times": {"this_property": ["Our DFT code, r²SCAN+rVV10 single point with density of states (40 atoms, 72 k-points, 624-point k-mesh for the density of states): 2.9 min on 16 vCPUs (Intel Xeon)."]}}